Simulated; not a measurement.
{"formula": "Pt3In7", "space_group": "Im-3m", "property": "vacancy", "of": {"defect": "In vacancy", "site": ["In", "16f", 0.1626, 0.1626, 0.1626], "charge": 0}, "method": {"name": "r²SCAN supercell, relaxed in a fixed cell", "program": "dft", "known_error": "In 25 pure metals the vacancy's energy was 0.3 eV from the measured one on average and up to 1.1 eV off; no alloy or metallic compound was checked, and of magnetic compounds only two oxides, whose O vacancies were 0.3 and 0.9 eV too high."}, "notes": ["It is in a supercell of 60 atoms that repeats every 9.5 Å.", "An element's sites are numbered in the order in which the structure lists them.", "The values leave out spin–orbit coupling."], "caution": "Some of these results are doubtful; see the notes after them.", "structure": {"cell": {"a": 9.506}, "sites": [["Pt", "12e", 0.3455, 0, 0], ["In", "12d", 0.25, 0, 0.5], ["In", "16f", 0.1626, 0.1626, 0.1626]], "relaxed_in": "r²SCAN", "starting_structure": "a measured one from the Crystallography Open Database"}, "values": {"formation_energy_with_its_atom_put_in_its_element_eV": 1.67, "the_same_with_no_atom_moved_eV": 2.23, "element_as": "tetragonal In (space group I4/mmm)", "change_of_net_moment_muB": 0.0}, "ground_state": {"method": "r²SCAN", "program": "dft", "energy_above_hull_meV_per_atom": 12, "magnetic_order": "none"}, "notes_on_the_results": {"notes": ["Of the sites that DFT relaxed, the cheapest is In2.", "Relaxing moves the nearest atoms: 3 Pt by 0.14 Å outwards on average; 4 In by between 0.37 Å inwards and 0.03 Å outwards.", "A learned potential (PET-OMat) gave DFT its first guesses. It also pushed the atoms around this vacancy to look for other minima, and the lowest that it reached in that way led DFT to a higher form. From the undistorted crystal, DFT reached the same energy. Also relaxed: In1, 0.05 eV higher (its largest move is In's 0.20 Å); In2 from a pushed guess, 0.78 eV higher (its largest move is Pt's 2.27 Å and its shortest new contact is In–Pt at 2.70 Å).", "The crystal lies above a mixture that has elemental In, so In's chemical potential in it may be above the element's, which would raise the energy by as much."]}, "run_times": {"this_property": ["The learned potential PET-OMat, relaxations of a supercell with a vacancy (59 atoms, 2 defect positions): 37 s on 16 vCPUs (AMD EPYC).", "r²SCAN relaxation in a fixed cell, 5 runs (16 k-points): from 64 s to 92 s (both of those: 59 atoms, 5 steps) on 16 vCPUs (AMD EPYC), summing to 6.2 min.", "r²SCAN single point, 13 runs: from 25 s (59 atoms, 16 k-points) to 5.1 min (59 atoms, 147 k-points) on 16 vCPUs (AMD EPYC), summing to 21 min.", "r²SCAN single point (20 atoms, 48 k-points): 19 s on 4 vCPUs (AMD EPYC).", "Together these used 7.5 vCPU-hours.", "Its runs, timed or not, include those on the perfect crystal, but not any shared ones behind its element's energy."]}}